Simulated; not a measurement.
{"formula": "Y3RuO7", "space_group": "Amm2", "property": "dielectric response", "method": {"name": "r²SCAN finite displacements for the vibrations and the Born charges, by forces and Berry phases, and HSE06 perturbation theory for the electronic permittivity, at 0 K, in its magnetic order and averaged over that order's domains", "program": "dft", "known_error": "In our tests of this method on magnetic insulators in which HSE06 gave a value, most of them with a U, the electronic permittivity was typically 5% from the measured one (12 crystals, whose mean errors reached 10%), and the static one typically 7% (15, many measured at room temperature, whose mean errors reached 21%), but no tested crystal had a moment on a 4d or 5d metal."}, "notes": ["Perturbation theory here doesn't take r²SCAN with spin, so the electronic permittivity is HSE06's, on the same structure.", "The indices and the reflectance, at normal incidence, hold well below the gap and above the vibrations, and the polarisability is by Clausius and Mossotti's relation. A single permittivity is a mean over directions, and the single index and the reflectance follow from the mean electronic permittivity. The principal indices are listed lowest first, and the birefringence is their spread.", "Tensors have x along a and y in the plane of a and b, and a Born tensor is that of the atom at its site's listed position, with a row for each direction of the field. An element's sites are numbered in the structure's order.", "The listed frequencies are harmonic, at Γ and transverse, with each degenerate set given once. Stability away from Γ wasn't calculated.", "The static permittivity is for a cell that keeps its shape, so it leaves out any part from a piezoelectric strain.", "The remaining notes are on the crystal's structure and ground state.", "r²SCAN can choose the wrong magnetic order, or give one to a crystal that really has none."], "caution": "Some of these results are doubtful; see the notes after them.", "structure": {"cell": {"a": 7.319, "b": 10.437, "c": 7.344}, "sites": [["Y", "4c", 0.2477, 0, 0], ["Y", "4d", 0, 0.2228, 0.3244], ["Y", "4e", 0.5, 0.2297, 0.7377], ["Ru", "4c", 0.2514, 0, 0.5339], ["O", "2a", 0, 0, 0.4536], ["O", "2b", 0.5, 0, 0.6233], ["O", "4d", 0, 0.1344, 0.0525], ["O", "4e", 0.5, 0.1326, 0.0079], ["O", "8f", 0.2139, 0.1274, 0.7287], ["O", "8f", 0.289, 0.1305, 0.3552]], "relaxed_in": "r²SCAN", "starting_structure": "a guess, made by putting other elements into another crystal's structure, and relaxing or resizing it with learned potentials"}, "values": {"static_permittivity": 24.9, "electronic_permittivity": 5.04, "ionic_permittivity": 19.9, "refractive_index": 2.24, "principal_refractive_indices": [2.222, 2.236, 2.274], "birefringence": 0.052, "reflectance_below_the_gap": 0.147, "electronic_polarisability_Å3_per_formula_unit": 19.2, "static_permittivity_tensor": [[19.6, 0, 0], [0, 22.0, 0], [0, 0, 33.1]], "electronic_permittivity_tensor": [[5.17, 0, 0], [0, 5.0, 0], [0, 0, 4.94]], "born_charges_e": [{"site": "Y1", "mean": 3.89, "tensor": [[4.19, 0, -0.29], [0, 3.17, 0], [0.06, 0, 4.31]]}, {"site": "Y2", "mean": 4.14, "tensor": [[3.69, 0, 0], [0, 4.85, 0], [0, -0.62, 3.87]]}, {"site": "Y3", "mean": 4.26, "tensor": [[3.83, 0, 0], [0, 5.02, 0.18], [0, 0.69, 3.94]]}, {"site": "Ru", "mean": 6.54, "tensor": [[7.42, 0, 1.61], [0, 5.83, 0], [-0.02, 0, 6.38]]}, {"site": "O1", "mean": -2.88, "tensor": [[-5.86, 0, 0], [0, -1.42, 0], [0, 0, -1.35]]}, {"site": "O2", "mean": -2.92, "tensor": [[-5.82, 0, 0], [0, -1.52, 0], [0, 0, -1.42]]}, {"site": "O3", "mean": -2.72, "tensor": [[-2.38, 0, 0], [0, -2.71, -0.18], [0, -0.03, -3.08]]}, {"site": "O4", "mean": -2.75, "tensor": [[-2.47, 0, 0], [0, -2.79, 0.06], [0, -0.39, -3.0]]}, {"site": "O5", "mean": -2.63, "tensor": [[-2.1, 0.43, 0.23], [0.14, -2.91, -1.13], [0.11, -1.2, -2.88]]}, {"site": "O6", "mean": -2.6, "tensor": [[-2.12, -0.5, 0.26], [-0.15, -3.04, 1.49], [0.07, 1.5, -2.63]]}], "infrared_active_frequencies_cm-1": [86, 91, 106, 123, 130, 138, 155, 163, 164, 169, 178, 178, 214, 224, 229, 233, 234, 258, 263, 280, 285, 312, 312, 322, 326, 346, 359, 373, 374, 376, 390, 395, 397, 406, 426, 430, 452, 463, 483, 484, 500, 505, 518, 546, 590, 593, 644, 652, 666, 717, 816], "permittivity_that_each_adds": [0.04, 2.71, 0.01, 0.2, 0.33, 0.01, 3.54, 0.04, 0.1, 0.01, 0.04, 0.61, 1.9, 0.01, 0.21, 0.15, 0.0, 0.02, 0.08, 0.03, 3.21, 0.16, 0.46, 1.44, 0.0, 0.0, 0.14, 0.61, 0.36, 0.04, 0.08, 0.04, 0.91, 0.38, 0.44, 0.0, 0.02, 0.01, 0.0, 0.24, 0.0, 0.12, 0.3, 0.03, 0.23, 0.21, 0.14, 0.19, 0.04, 0.01, 0.0], "other_optical_frequencies_cm-1": [90, 114, 167, 199, 214, 257, 327, 352, 371, 385, 519, 613], "highest_polar_longitudinal_frequency_cm-1": 816}, "ground_state": {"method": "r²SCAN", "program": "dft", "energy_above_hull_meV_per_atom": 0, "magnetic_order": "antiferromagnetic"}, "notes_on_the_results": {"notes": ["Of the 19.9 that the ions add to the mean permittivity, 3.54 comes from the vibration at 155 cm⁻¹ (kinetic energy 77% Y and 22% O), 3.21 from that at 285 cm⁻¹ (77% O and 13% Y) and 2.71 from that at 91 cm⁻¹ (82% Y and 11% O). The polar vibrations' mean frequency, weighted by what each adds and taken over inverse squares, is 172 cm⁻¹.", "The lowest optical vibration's kinetic energy is 93% Y, and the highest one's 100% O.", "Where the gap without exact exchange is narrow or closed, as it is here, HSE06's electronic permittivity can be far off.", "For comparison, the crystal was relaxed again and calculated wholly in PBEsol, with a U of 3.5 eV on Ru. Its volume there is 1.6% smaller. Its gap on the k-mesh is then 1.11 eV. That gives a mean electronic permittivity of 6.30 and a static one of 25.0, with the lowest vibration at 85 cm⁻¹. That relaxation, and any run in PBEsol with phonons or Berry phases, count in this record's times, but not in its values.", "The remaining notes are on the crystal's structure and ground state.", "The crystal's relaxation began in space group Cmcm with 22 atoms in the primitive cell, and didn't keep that symmetry.", "The pattern of the opposed spins is in doubt, since the order that was lowest in rougher runs seems to lack a change of structure by which the ground state gained.", "Without a U, the gap in r²SCAN of a compound with moments on an open d shell can be several times too narrow.", "The ground state leaves out spin–orbit coupling, which is strong on Ru, and can change or remove the moments, and with them the order and any gap."]}, "run_times": {"this_property": ["r²SCAN finite-difference Γ-point phonons with their ground state (22 atoms, 72 k-points, spin-polarised): 27 min on 16 vCPUs (AMD EPYC).", "r²SCAN single point with Berry-phase polarisation, 77 runs (22 atoms, 180 k-points, spin-polarised): 43 to 58 s each on 16 vCPUs (AMD EPYC), summing to 62 min.", "HSE06 single point (22 atoms, 36 k-points, spin-polarised): 83 s on 16 vCPUs (AMD EPYC).", "HSE06 DFPT permittivity and Born charges with their ground state (22 atoms, 36 k-points, further k-points of its own for the field's response, spin-polarised): 21 min on 32 vCPUs (AMD EPYC).", "PBEsol+U single point, 3 runs (spin-polarised): from 29 s (22 atoms, 144 k-points) to 90 s (44 atoms, 81 k-points) on 16 vCPUs (AMD EPYC), summing to 2.5 min.", "PBEsol+U relaxation (44 atoms, 24 k-points, spin-polarised, 6 steps): 86 s on 16 vCPUs (AMD EPYC).", "PBEsol+U single point with band energies, 2 runs (22 atoms, 144 k-points, spin-polarised): 35 s (bands at 57 k-points) and 39 s (bands at 76 k-points) on 16 vCPUs (AMD EPYC).", "PBEsol+U DFPT Γ-point phonons, permittivity and Born charges with their ground state (22 atoms, 72 k-points, further k-points of its own for the field's response, spin-polarised): 5.1 min on 16 vCPUs (AMD EPYC).", "Together these used 38 vCPU-hours."]}}